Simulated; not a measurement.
{"formula": "Fe2MnSi", "space_group": "Fm-3m", "property": "relaxed structure and ground state", "method": {"name": "r²SCAN+rVV10", "program": "dft", "in_general": "The crystal is relaxed with density functional theory in a plane-wave PAW code, using r²SCAN+rVV10, with spin. That is r²SCAN, a meta-GGA functional, with the nonlocal rVV10 term for dispersion forces. DFT starts from a learned potential's guess (PET-MAD or PET-OMat) where that lies near the starting structure, and from the starting structure too where the guess goes far. A few collinear magnetic orders are tried wherever a moment survives, and the relaxation keeps the starting symmetry unless such an order lowers it. All this is at 0 K, for perfectly ordered crystals, without zero-point energy, spin–orbit coupling or a Hubbard U.", "caveats": ["In our tests, without rVV10, r²SCAN made most magnetic metals' net moments too large, a few by over half. A weak moment can be several times too large, and even a large one may not be real.", "r²SCAN puts the magnetic metals Cr, Fe and Co too low in energy beside many of their compounds, so one that has been made can seem unstable, most of all where that element is among its competing phases. In our tests, the formation energies of CoSb, Co₂P, Zr₂Co, HfCo₂, FeGe, FeSi and Cr₃Si lay about 0.1 to 0.2 eV per atom above measured ones, but those of Pt's alloys with Cr or Fe (CrPt₃, FePt, FePt₃ and Fe₃Pt) lay about as far below."]}, "notes": ["r²SCAN puts the magnetic metals Cr, Fe and Co too low in energy beside many of their compounds, so one that has been made can seem unstable, most of all where that element is among its competing phases. In our tests, the formation energies of CoSb, Co₂P, Zr₂Co, HfCo₂, FeGe, FeSi and Cr₃Si lay about 0.1 to 0.2 eV per atom above measured ones, but those of Pt's alloys with Cr or Fe (CrPt₃, FePt, FePt₃ and Fe₃Pt) lay about as far below.", "In our tests, without rVV10, r²SCAN made most magnetic metals' net moments too large, a few by over half. A weak moment can be several times too large, and even a large one may not be real."], "values": {"volume_Å3_per_atom": 10.71, "density_g_per_cm3": 7.55, "formation_energy_eV_per_atom": -0.208, "cohesive_energy_eV_per_atom": 4.74, "band_gap_eV": 0.0, "magnetic_order": "antiferromagnetic", "net_spin_moment_μB_per_formula_unit": 0.0, "largest_atomic_spin_moment_μB": 2.74}, "structure": {"cell": {"a": 5.555}, "sites": [["Fe", "8c", 0.25, 0.25, 0.25], ["Mn", "4a", 0, 0, 0], ["Si", "4b", 0.5, 0.5, 0.5]], "relaxed_in": "r²SCAN+rVV10", "starting_structure": "a calculated one from the Materials Project", "before_relaxation": {"space_group": "Fm-3m", "cell": {"a": 5.547}, "sites": [["Fe", "8c", 0.25, 0.25, 0.25], ["Mn", "4a", 0, 0, 0], ["Si", "4b", 0.5, 0.5, 0.5]]}}, "notes_on_the_results": {"notes": ["Relaxed Fe₂MnSi: space group Fm-3m, 4 atoms in the primitive cell, 10.71 Å³ per atom, 7.55 g/cm³", "Neighbours: Fe has 4 Mn at 2.41 Å, 4 Si at 2.41 Å and 6 Fe at 2.78 Å. Mn has 8 Fe at 2.41 Å and 6 Si at 2.78 Å. Si has 8 Fe at 2.41 Å and 6 Mn at 2.78 Å. The shortest Mn–Mn distance is 3.93 Å and Si–Si 3.93 Å.", "Formation energy: −0.208 eV per atom, from ferromagnetic bcc Fe (space group Im-3m), antiferromagnetic δ-Mn (space group Im-3m, lower in r²SCAN+rVV10 than its usual form) and Si (space group Fd-3m).", "Cohesive energy: 4.74 eV per atom, from free atoms. The elements' own are Fe 4.92, Mn 3.46, Si 4.82. The calculated values leave out spin–orbit coupling.", "Magnetism: antiferromagnetic, with no net moment. Spins are opposed in 1/4 of the Fe–Mn pairs at 2.41 Å and in half of the Fe–Fe pairs at 2.78 Å. The moments within atomic spheres, whose radii are about 0.4 of each atom's shortest bond and so grow with it, are Fe ±0.87, Mn ±2.74 μB.", "This is the lowest state found from 13 collinear starts. On the structure relaxed from parallel spins, rougher runs with fewer k-points give the states these energies in meV per Fe or Mn atom, by the share of pairs that are opposed: this order (1/4 of Fe–Mn at 2.40 Å and half of Fe–Fe at 2.77 Å), −41; half of Fe–Mn at 2.40 Å and 2/3 of Fe–Fe at 2.77 Å (1.2 μB on Fe), −8.9; half of Fe–Mn at 2.40 Å and 1/3 of Fe–Fe at 2.77 Å (1.7 μB on Fe), −5.4; parallel (0.2 μB on Fe), 0. With each relaxed and with the full k-points, this state lies 48 meV per Fe or Mn atom below parallel spins. The list leaves out the state without moments, which lies at +539.", "This order strains the crystal by up to 0.3% and shifts atoms by up to 0.03 Å, which is averaged out in the structure above.", "Band gap (r²SCAN+rVV10): none, so it is a metal. The density of states at the Fermi level, averaged over about 0.1 eV, is 0.58 per eV per atom."]}, "run_times": {"this_calculation": ["r²SCAN+rVV10 single point, 16 runs: from 4 s (4 atoms, 6×6×6 k-mesh, spin-polarised) to 12 s (8 atoms, 432 k-points, spin-polarised, light settings) on 4 vCPUs (Intel Xeon), summing to 1.8 min.", "r²SCAN+rVV10 relaxation (4 atoms, 1,024 k-points, spin-polarised, 5 steps): 7 s on 4 vCPUs (Intel Xeon).", "r²SCAN+rVV10 relaxation, 5 runs (spin-polarised): from 6 s (4 atoms, 17×17×17 k-mesh, 2 steps) to 21 s (8 atoms, 490 k-points, 7 steps) on 16 vCPUs, summing to 46 s.", "r²SCAN+rVV10 single point (8 atoms, 512 k-points, spin-polarised, light settings): 1.8 min on 4 vCPUs (Intel Xeon).", "r²SCAN+rVV10 single point, 3 runs (8 atoms, spin-polarised): from 11 s (972 k-points) to 37 s (2,916 k-points) on 16 vCPUs (AMD EPYC), summing to 69 s.", "r²SCAN+rVV10 single point with band energies (8 atoms, 2,916 k-points, bands at 266 k-points, spin-polarised): 20 s on 16 vCPUs (AMD EPYC).", "Together these used 51 vCPU-minutes."]}}